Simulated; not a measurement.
{"material": "amorphous SiO₂/largely crystalline HfO₂ with an oxide layer of Tm, at 3.6×10¹⁴ cations/cm²", "family": "thinner and thicker dipole layers between amorphous silica and largely crystalline hafnia", "design": {"dopant": "Tm", "codopant": null, "share": 50, "cations": 4}, "added_cations_1e14_per_cm2": {"Tm": 3.63}, "method": "Learned potentials made this structure. NEP89 quenched the two films, and PET-MAD relaxed them, and then, with every mass set to 25 u, melted the middle of the stack at 5000 K, held it at 3200 K for 4.5 ps, cooled it to 1400 K in 9 ps and then to 100 K, and relaxed it. r²SCAN in our DFT code at 500 eV (PAW, Γ point, dipole correction) then relaxed it for up to 12 steps, towards 0.12 eV/Å. Atoms tagged 0 stayed where the potentials put them, and those tagged 2 moved as one body. The undoped stacks' and crystalline oxides' values were calculated beforehand in our DFT code, with the same PAW files. A threshold shift is the vacuum step of a blank, which is the same stack with a layer of HfO₂, less this stack's. The learned potential is poor for open 4f shells, so it melted Lu in place of Tm, and only the DFT relaxation tells the two apart. There Tm is trivalent, with its 4f electrons held in the core, so their levels are left out of the gap. The blank's layer has as many cations as this one. What HSE06 adds to the blank is taken from a blank with eight. No cell was tested for whether bonds still join the silica to the hafnia.", "check_against_measurements": "At this dose the method failed its check. With La, Al and Y, mean shifts from the blank were 0.165 V off, where predicting no shift gives 0.166, though the three came out in the measured order. From the stack with no layer, which wasn't the check's zero, they were 0.05 V off. The measured values were interpolated or scaled from other doses, and the other elements and quantities are unchecked at this one. No measured shift was compared for Tm.", "limits": "There is no silicon channel, gate metal or fixed charge, and the layer was put at the interface by hand. The potentials have no explicit long-range electrostatics. PET-MAD's energies favour large dipoles more than r²SCAN's do, so it probably exaggerates differences between layers. The slab's free faces can set its gap. The melt's height is fixed by an assumed volume for each oxide, which the added thickness mostly repeats.", "note": "This is one small glass. Its step scatters from glass to glass by 0.6 to 1.2 V, depending on the layer, so only the mean of many is a prediction. A state's shares are as our DFT code divides it among the atoms, and another division would give other shares.", "caution": "Some of these results are doubtful; see the notes after them.", "zero_of_the_shifts": "The blank only adds HfO₂ to HfO₂, which should shift nothing, yet its vacuum step lies 0.21 ± 0.05 V from that of the stack with no layer, for an unknown cause. So the zero of these shifts is unsure by about that much, and those from the blank were mostly more negative than the measured ones. This layer's mean shift is negative from the blank and positive from the stack with no layer, so the calculation doesn't show which way it moves a threshold.", "threshold_shift_of_all_cells_V": {"mean": -0.012, "standard_error": 0.068, "cells": 128, "mean_from_the_stack_with_no_layer": 0.201}, "r2SCAN": {"vacuum_step_hafnia_less_silica_eV": -0.746, "slab_gap_eV": 4.229, "highest_filled_state_shares": {"O": 0.95, "Si": 0.01, "Hf": 0.03, "Tm": 0.01}, "lowest_empty_state_shares": {"O": 0.45, "Si": 0.01, "Hf": 0.53, "Tm": 0.01}, "threshold_shift_V": -0.668, "largest_force_left_eV_per_angstrom": 0.101, "dopants": {"Tm": {"effective_coordination_number": 4.83, "oxygen_bond_angstrom": 2.194, "share_of_its_oxygens_on_Si": 0.47, "share_of_its_oxygens_on_Hf": 0.59}}, "Si_O_Si_bridges": 42, "oxygens_on_one_Si": 12, "O_O_bonds": 0}, "structure_from_the_learned_potentials": {"cell_angstrom": [10.5, 10.5, 28.0], "elements": "O O O O O Si Si Si Si O Si Si O O O O O O O O Si Si O O Si Si O O O O Si O O Si Si O O Si O O Si Si Si Si O Si O O O O O O Si Si O O O Si O O O O O Si O O O O O Si O O Hf O Hf Hf Hf Hf O O O O O O O O O O O Hf O O O O O O O O O O O O O O Hf Hf Hf O O O O O Hf Hf Hf O O O O O Hf Hf Hf Hf Hf Hf O Hf O Hf Hf O O O O O Hf Hf O O Hf O O O Tm O O Tm O O O Tm Tm O", "tags": "0110100111100100111001010110001111000011111110111000011100000000001110012211112111212112212221211212122112122121212112121221222211221111212221121111111111", "positions_angstrom": [[1.5, 6.109, 8.733], [7.218, 2.388, 12.295], [0.133, 9.188, 13.237], [9.453, 1.032, 5.406], [8.079, 9.534, 13.49], [4.208, 8.184, 6.411], [9.647, 2.476, 6.201], [9.198, 4.823, 13.818], [2.536, 8.127, 10.625], [5.934, 0.279, 10.965], [7.195, 3.855, 9.627], [3.072, 6.487, 8.599], [7.533, 4.379, 8.102], [9.994, 4.728, 12.361], [8.498, 3.562, 5.787], [2.8, 2.696, 7.725], [1.862, 1.348, 9.82], [0.107, 1.632, 11.896], [5.672, 8.454, 12.085], [9.347, 2.106, 7.764], [7.524, 4.675, 6.516], [9.947, 4.598, 10.735], [7.769, 8.031, 7.844], [2.337, 3.573, 12.555], [6.704, 9.218, 7.874], [0.293, 7.051, 9.078], [5.075, 3.759, 13.059], [3.265, 4.152, 5.641], [8.193, 6.123, 6.131], [9.105, 8.671, 5.604], [0.446, 1.903, 10.352], [1.967, 7.695, 12.057], [9.535, 0.884, 9.872], [1.524, 8.421, 13.397], [9.963, 10.041, 5.917], [0.976, 9.902, 5.398], [5.645, 8.907, 6.689], [2.952, 1.328, 8.59], [6.458, 2.415, 9.423], [3.486, 1.601, 13.539], [6.583, 3.86, 12.423], [5.282, 9.244, 10.762], [9.497, 9.815, 14.265], [3.768, 2.88, 12.531], [9.916, 6.112, 10.1], [2.338, 2.895, 6.168], [9.563, 0.921, 14.086], [3.443, 6.857, 10.121], [7.599, 4.673, 13.434], [3.351, 7.867, 7.764], [0.69, 3.065, 6.036], [9.98, 10.101, 7.539], [4.397, 5.188, 6.279], [5.3, 1.511, 10.111], [5.934, 8.897, 9.298], [6.401, 4.553, 10.895], [5.934, 4.643, 6.076], [2.359, 10.478, 6.013], [3.961, 5.355, 7.847], [3.424, 9.337, 5.591], [2.252, 0.192, 7.645], [2.692, 1.472, 5.418], [4.458, 0.77, 8.853], [8.807, 7.499, 6.738], [10.143, 7.243, 7.601], [4.354, 6.725, 5.664], [1.104, 8.321, 9.767], [8.646, 3.749, 10.302], [0.528, 3.525, 10.12], [9.003, 0.622, 8.321], [7.481, 0.161, 7.891], [3.616, 9.34, 10.648], [3.992, 5.041, 22.173], [5.142, 3.29, 22.598], [7.94, 8.556, 18.435], [3.256, 0.863, 15.366], [10.403, 6.945, 16.138], [0.417, 10.213, 17.121], [10.392, 3.3, 22.602], [1.642, 6.852, 19.071], [6.819, 8.55, 16.758], [1.286, 8.298, 16.919], [2.7, 3.298, 22.549], [6.868, 3.29, 18.941], [5.463, 5.042, 20.784], [10.004, 3.715, 14.757], [4.959, 7.272, 15.304], [5.462, 8.543, 20.782], [10.389, 10.299, 22.597], [3.105, 8.02, 15.549], [7.947, 10.298, 22.548], [7.989, 8.547, 20.59], [5.463, 1.545, 20.779], [9.109, 6.869, 17.763], [2.698, 10.295, 22.545], [9.232, 10.062, 18.354], [2.03, 2.712, 15.706], [2.742, 1.55, 20.59], [1.541, 10.143, 18.83], [2.74, 8.549, 20.585], [6.998, 1.418, 16.974], [5.14, 10.294, 22.595], [5.137, 6.792, 22.597], [1.332, 0.345, 15.463], [5.388, 6.71, 17.286], [1.328, 10.3, 21.072], [8.342, 1.573, 18.373], [7.991, 5.046, 20.593], [10.388, 6.796, 22.598], [3.296, 6.804, 17.194], [7.946, 6.8, 22.548], [9.326, 6.218, 14.631], [6.581, 3.294, 21.072], [0.489, 3.335, 16.825], [1.331, 3.3, 21.074], [6.75, 6.794, 18.954], [6.774, 5.142, 16.873], [7.992, 1.549, 20.591], [6.75, 10.268, 18.925], [7.95, 3.297, 22.549], [2.504, 5.17, 18.393], [3.99, 8.543, 22.171], [9.24, 8.547, 22.176], [8.025, 5.113, 18.432], [6.577, 6.794, 21.073], [9.244, 5.046, 22.177], [2.696, 6.799, 22.541], [3.996, 1.544, 22.173], [1.504, 3.47, 18.63], [5.507, 10.24, 17.16], [6.579, 10.295, 21.072], [0.212, 8.549, 20.786], [4.364, 1.533, 16.946], [0.948, 5.362, 16.829], [1.435, 7.255, 14.569], [5.247, 10.236, 15.121], [9.244, 1.549, 22.177], [2.73, 8.521, 18.51], [0.214, 1.552, 20.786], [2.741, 5.044, 20.588], [1.326, 6.798, 21.069], [3.384, 9.658, 16.722], [9.648, 9.074, 15.716], [0.212, 5.048, 20.784], [0.973, 2.402, 13.741], [10.067, 1.549, 17.176], [2.817, 9.264, 13.955], [8.53, 0.881, 12.17], [9.217, 3.625, 18.003], [4.265, 2.35, 11.022], [4.432, 4.819, 17.961], [6.199, 8.69, 14.086], [5.658, 3.217, 17.216], [4.766, 8.497, 18.29]]}, "structure_after_r2SCAN": {"cell_angstrom": [10.5, 10.5, 28.0], "elements": "O O O O O Si Si Si Si O Si Si O O O O O O O O Si Si O O Si Si O O O O Si O O Si Si O O Si O O Si Si Si Si O Si O O O O O O Si Si O O O Si O O O O O Si O O O O O Si O O Hf O Hf Hf Hf Hf O O O O O O O O O O O Hf O O O O O O O O O O O O O O Hf Hf Hf O O O O O Hf Hf Hf O O O O O Hf Hf Hf Hf Hf Hf O Hf O Hf Hf O O O O O Hf Hf O O Hf O O O Tm O O Tm O O O Tm Tm O", "tags": "0110100111100100111001010110001111000011111110111000011100000000001110012211112111212112212221211212122112122121212112121221222211221111212221121111111111", "positions_angstrom": [[1.5, 6.109, 8.733], [7.107, 2.513, 12.274], [0.157, 9.388, 13.079], [9.453, 1.032, 5.406], [8.11, 9.669, 13.326], [4.208, 8.184, 6.411], [9.647, 2.476, 6.201], [9.189, 4.967, 13.752], [2.546, 8.174, 10.563], [5.914, 0.339, 10.959], [7.206, 3.873, 9.619], [3.072, 6.487, 8.599], [7.533, 4.379, 8.102], [9.996, 4.767, 12.313], [8.498, 3.562, 5.787], [2.8, 2.696, 7.725], [1.856, 1.356, 9.814], [0.064, 1.755, 11.84], [5.681, 8.496, 12.042], [9.347, 2.106, 7.764], [7.524, 4.675, 6.516], [9.952, 4.618, 10.69], [7.769, 8.031, 7.844], [2.285, 3.655, 12.433], [6.704, 9.218, 7.874], [0.299, 7.064, 9.066], [5.013, 3.978, 12.944], [3.265, 4.152, 5.641], [8.193, 6.123, 6.131], [9.105, 8.671, 5.604], [0.448, 1.956, 10.308], [1.955, 7.769, 11.986], [9.54, 0.896, 9.856], [1.531, 8.597, 13.266], [9.963, 10.041, 5.917], [0.976, 9.902, 5.398], [5.645, 8.907, 6.689], [2.952, 1.328, 8.59], [6.48, 2.43, 9.413], [3.565, 1.76, 13.423], [6.542, 4.008, 12.366], [5.277, 9.3, 10.74], [9.515, 9.986, 14.108], [3.745, 3.037, 12.417], [9.891, 6.134, 10.064], [2.338, 2.895, 6.168], [9.504, 1.091, 13.982], [3.452, 6.884, 10.107], [7.587, 4.81, 13.361], [3.351, 7.867, 7.764], [0.69, 3.065, 6.036], [9.98, 10.101, 7.539], [4.397, 5.188, 6.279], [5.289, 1.563, 10.088], [5.946, 8.926, 9.296], [6.42, 4.66, 10.819], [5.934, 4.643, 6.076], [2.359, 10.478, 6.013], [3.961, 5.355, 7.847], [3.424, 9.337, 5.591], [2.252, 0.192, 7.645], [2.692, 1.472, 5.418], [4.458, 0.77, 8.853], [8.807, 7.499, 6.738], [10.143, 7.243, 7.601], [4.354, 6.725, 5.664], [1.114, 8.352, 9.702], [8.651, 3.727, 10.308], [0.525, 3.569, 10.023], [9.003, 0.622, 8.321], [7.481, 0.161, 7.891], [3.618, 9.388, 10.592], [4.065, 5.328, 21.998], [5.215, 3.578, 22.423], [7.985, 8.814, 18.261], [3.283, 1.102, 15.249], [10.434, 7.16, 16.001], [0.448, 10.461, 16.937], [10.465, 3.587, 22.427], [1.687, 7.133, 18.902], [6.87, 8.789, 16.568], [1.321, 8.541, 16.753], [2.773, 3.585, 22.374], [6.907, 3.563, 18.755], [5.536, 5.329, 20.609], [9.975, 3.883, 14.724], [4.961, 7.473, 15.166], [5.534, 8.83, 20.607], [10.462, 10.586, 22.422], [3.104, 8.229, 15.406], [8.02, 10.585, 22.372], [8.062, 8.834, 20.415], [5.536, 1.832, 20.604], [9.152, 7.12, 17.628], [2.77, 10.582, 22.37], [9.285, 10.301, 18.154], [2.075, 2.931, 15.604], [2.814, 1.837, 20.415], [1.587, 10.423, 18.631], [2.812, 8.836, 20.41], [7.06, 1.683, 16.791], [5.212, 10.581, 22.42], [5.21, 7.079, 22.422], [1.328, 0.601, 15.236], [5.436, 6.966, 17.127], [1.4, 10.587, 20.897], [8.385, 1.826, 18.202], [8.063, 5.333, 20.417], [10.461, 7.083, 22.423], [3.357, 7.09, 17.089], [8.018, 7.087, 22.373], [9.338, 6.389, 14.509], [6.654, 3.581, 20.897], [0.553, 3.579, 16.74], [1.404, 3.587, 20.899], [6.792, 7.065, 18.783], [6.825, 5.42, 16.702], [8.065, 1.836, 20.416], [6.824, 10.552, 18.742], [8.022, 3.584, 22.374], [2.559, 5.448, 18.25], [4.063, 8.83, 21.995], [9.313, 8.834, 22.0], [8.072, 5.374, 18.271], [6.65, 7.081, 20.898], [9.316, 5.333, 22.001], [2.769, 7.086, 22.366], [4.068, 1.831, 21.998], [1.56, 3.745, 18.523], [5.56, 10.504, 16.995], [6.651, 10.582, 20.897], [0.284, 8.836, 20.61], [4.421, 1.769, 16.803], [1.007, 5.609, 16.687], [1.428, 7.454, 14.453], [5.297, 10.466, 14.971], [9.317, 1.836, 22.002], [2.777, 8.802, 18.347], [0.286, 1.84, 20.611], [2.814, 5.331, 20.413], [1.399, 7.085, 20.894], [3.403, 9.898, 16.532], [9.674, 9.26, 15.557], [0.284, 5.335, 20.608], [0.909, 2.513, 13.7], [10.116, 1.802, 17.028], [2.829, 9.438, 13.79], [8.456, 1.025, 12.051], [9.274, 3.888, 17.881], [4.262, 2.474, 10.925], [4.474, 5.071, 17.774], [6.245, 8.861, 14.03], [5.714, 3.479, 17.008], [4.826, 8.798, 18.122]]}, "notes_on_the_results": {"known_limit": "Where our DFT code holds a lanthanide's 4f shell in the core, it uses pslibrary's PAW files with an added f projector. That projector was set by agreement with VASP, so a repeat in VASP isn't wholly independent. "}, "run_times": ["melt and quench of 2 cells with the learned potential PET-MAD, 64 runs (154 atoms): 1,906 to 5,126 s each on 4 vCPUs (AMD EPYC, Intel Xeon).", "r²SCAN relaxation in our DFT code, 128 runs (154 atoms): 114 to 823 s each on 16 vCPUs (AMD EPYC, Intel Xeon).", "HSE06 single point in our DFT code, 4 runs (154 atoms): 477 to 564 s each on 16 vCPUs (AMD EPYC)."]}